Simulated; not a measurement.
{"formula": "HfTiSe4", "space_group": "P2/m", "property": "band gap under pressure", "method": {"name": "r²SCAN+rVV10, from cells of slightly less and more volume with the shape and atoms relaxed, at 0 K", "program": "dft", "known_error": "In our tests of r²SCAN on nine mostly stiff crystals without moments, the gap's dE/d ln V was on average 1.0 eV from the measured one and its dE/dP 7 meV per GPa, though a soft crystal's error per GPa can be many times that."}, "notes": ["Its molecules, chains or layers are only weakly bound to one another, so the modulus, and any slope per GPa, is rough."], "caution": "Some of these results are doubtful; see the notes after them.", "values": {"gap_slope_with_pressure_meV_per_GPa": null, "gap_slope_with_log_volume_eV": null, "least_direct_gap_slope_with_log_volume_eV": null, "hydrostatic_bulk_modulus_GPa": 29.6}, "structure": {"cell": {"a": 6.129, "b": 3.657, "c": 6.335, "beta": 90.04}, "sites": [["Hf", "1a", 0, 0, 0], ["Ti", "1f", 0, 0.5, 0.5], ["Se", "2m", 0.2472, 0, 0.3429], ["Se", "2n", 0.2543, 0.5, 0.8241]], "relaxed_in": "r²SCAN+rVV10", "starting_structure": "a calculated one from the Materials Project"}, "ground_state": {"method": "r²SCAN+rVV10", "program": "dft", "energy_above_hull_meV_per_atom": 15, "band_gap_eV": 0.06, "band_gap_with_spin_orbit_eV": 0.0, "magnetic_order": "none"}, "notes_on_the_results": {"notes": ["With 1% less and more volume (steps of 0.01 in ln V), and the shape and atoms relaxed, the pressure changes by +0.31 and −0.28 GPa, which is a bulk modulus of 29.6 GPa. Each 1% of volume changes a by 0.71%, b by 0.15% and c by 0.14%, and the angles too.", "The r²SCAN+rVV10 gap falls under 0.05 eV, which counts as none, when squeezed, so no slope is given. From the squeezed cell to the stretched one, the conduction bands begin 0.045, 0.063 and 0.079 eV above the top of the valence bands.", "Spin–orbit coupling closes the gap in r²SCAN+rVV10, so these values, which leave it out, may be far off.", "The remaining notes are on the crystal's structure and ground state.", "In r²SCAN+rVV10, a gap as narrow as this crystal's is often half the real one, or less.", "Spin–orbit coupling takes the ground state's density of states at the Fermi level from 0.00 to 0.05 per eV per atom."]}, "run_times": {"this_property": ["r²SCAN+rVV10 relaxation in a fixed cell, 7 runs (6 atoms, 576 k-points): from 13 s (1 step) to 29 s (4 steps) on 16 vCPUs (AMD EPYC), summing to 2.4 min.", "r²SCAN+rVV10 single point with band energies, 2 runs (6 atoms, bands at 435 k-points): 9 s (320 k-points) and 14 s (288 k-points) on 16 vCPUs (AMD EPYC).", "Together these used 44 vCPU-minutes."]}}